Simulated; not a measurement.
{"formula": "TiVMoRh", "space_group": "P4mm", "property": "electric field gradients and quadrupole couplings", "method": {"name": "r²SCAN", "program": "dft", "known_error": "In our tests on 74 crystals, 83 quadrupole couplings of various elements lay typically 10% from the measured ones, and within 25% four times in five, though small ones can be far off."}, "notes": ["The gradients are for atoms at rest. Vzz is the tensor's principal value of largest size. A coupling is the size of eQVzz/h, for the isotope's tabulated quadrupole moment Q (Stone, IAEA, INDC(NDS)-0833, 2021)."], "caution": "Some of these results are doubtful; see the notes after them.", "structure": {"cell": {"a": 3.075, "c": 6.151}, "sites": [["Ti", "1a", 0, 0, 0], ["V", "1a", 0, 0, 0.488], ["Mo", "1b", 0.5, 0.5, 0.2608], ["Rh", "1b", 0.5, 0.5, 0.7485]], "relaxed_in": "r²SCAN", "starting_structure": "a calculated one from the Alexandria database"}, "values": {"sites": {"Ti": {"Vzz_1e21_V_per_m2": 0.15, "asymmetry": 0.0, "isotope": "49Ti", "quadrupole_coupling_size_MHz": 0.883, "highest_NQR_line_MHz": 0.189}, "V": {"Vzz_1e21_V_per_m2": 0.37, "asymmetry": 0.0, "Vzz_axis": "along c", "isotope": "51V", "quadrupole_coupling_size_MHz": 0.459, "highest_NQR_line_MHz": 0.098}, "Mo": {"Vzz_1e21_V_per_m2": 8.76, "asymmetry": 0.0, "isotope": "95Mo", "quadrupole_coupling_size_MHz": 4.66, "highest_NQR_line_MHz": 1.4}, "Rh": {"Vzz_1e21_V_per_m2": -7.2, "asymmetry": 0.0}}}, "ground_state": {"method": "r²SCAN", "program": "dft", "energy_above_hull_meV_per_atom": 66, "magnetic_order": "none"}, "notes_on_the_results": {"notes": ["By Löwdin's projections, V's d orbitals hold 3.83 electrons, and dxy + dx²−y² − (dxz + dyz)/2 − dz² is +0.06, with z along the axis of Vzz. These counts move charge from anions to cations, so they compare only between sites with like neighbours, and to about 0.03 electron. A positive imbalance makes Vzz more positive, but uneven p orbitals, which aren't counted, often outweigh it.", "At Ti, Mo and Rh, a coarser mesh of k-points may change the gradient by up to a quarter, or by 0.04 × 10²¹ V/m² where it is small."]}, "run_times": {"this_property": ["r²SCAN single point with electric field gradients (4 atoms, 16,848 k-points): 47 s on 16 vCPUs (Intel Xeon).", "r²SCAN single point with electric field gradients (4 atoms, 6,498 k-points): 55 s on 4 vCPUs (Intel Xeon).", "r²SCAN single point (4 atoms, 3,584 k-points): 46 s on 4 vCPUs (Intel Xeon).", "Together these used 19 vCPU-minutes."]}}